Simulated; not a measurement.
{"formula": "La2MgPt3Ge4", "space_group": "P-4m2", "property": "electric field gradients and quadrupole couplings", "method": {"name": "r²SCAN", "program": "dft", "known_error": "These runs use's own PAW data, which differ from the ground state's."}, "notes": ["The gradients are for atoms at rest. Vzz is the tensor's principal value of largest size. A coupling is the size of eQVzz/h, for the isotope's tabulated quadrupole moment Q (Stone, IAEA, INDC(NDS)-0833, 2021). A site's number counts its element's sites in the structure's order.", "Spin–orbit coupling is left out, which can move the gradients at and beside Pt. In our tests it moved some heavy elements' by next to nothing, and Bi's in Bi₂Se₃ by over half."], "caution": "Some of these results are doubtful; see the notes after them.", "values": {"sites": {"La": {"Vzz_1e21_V_per_m2": 5.46, "asymmetry": 0.19, "isotope": "139La", "quadrupole_coupling_size_MHz": 27.2, "highest_NQR_line_MHz": 5.81}, "Mg": {"Vzz_1e21_V_per_m2": -0.68, "asymmetry": 0.0, "isotope": "25Mg", "quadrupole_coupling_size_MHz": 3.28, "highest_NQR_line_MHz": 0.985}, "Pt1": {"Vzz_1e21_V_per_m2": -6.98, "asymmetry": 0.0, "Vzz_axis": "along c"}, "Pt2": {"Vzz_1e21_V_per_m2": -5.06, "asymmetry": 0.02, "Vzz_axis": "along c (towards a neighbouring Ge)"}, "Ge1": {"Vzz_1e21_V_per_m2": -6.79, "asymmetry": 0.0, "isotope": "73Ge", "quadrupole_coupling_size_MHz": 32.2, "highest_NQR_line_MHz": 5.36}, "Ge2": {"Vzz_1e21_V_per_m2": -7.26, "asymmetry": 0.0, "isotope": "73Ge", "quadrupole_coupling_size_MHz": 34.4, "highest_NQR_line_MHz": 5.74}, "Ge3": {"Vzz_1e21_V_per_m2": -4.56, "asymmetry": 0.11, "isotope": "73Ge", "quadrupole_coupling_size_MHz": 21.6, "highest_NQR_line_MHz": 3.6}}}, "structure": {"cell": {"a": 4.351, "c": 10.534}, "sites": [["La", "2g", 0, 0.5, 0.2588], ["Mg", "1a", 0, 0, 0], ["Pt", "1b", 0.5, 0.5, 0], ["Pt", "2g", 0, 0.5, 0.6185], ["Ge", "1c", 0.5, 0.5, 0.5], ["Ge", "1d", 0, 0, 0.5], ["Ge", "2g", 0, 0.5, 0.8562]], "relaxed_in": "r²SCAN", "starting_structure": "a calculated one from the Alexandria database"}, "ground_state": {"method": "r²SCAN", "program": "dft", "energy_above_hull_meV_per_atom": 13, "magnetic_order": "none"}, "notes_on_the_results": {"notes": ["At Pt2, a coarser mesh of k-points changes the gradient by 6%.", "By Löwdin's projections in the DFT code, Pt1's d orbitals hold 9.08 electrons, and dxy + dx²−y² − (dxz + dyz)/2 − dz² is +0.07, with z along the axis of Vzz; Pt2's d orbitals hold 8.92 electrons, and dxy + dx²−y² − (dxz + dyz)/2 − dz² is −0.06, with z along the axis of Vzz. These counts move charge from anions to cations, so they compare only between sites with like neighbours, and to about 0.03 electron. A positive imbalance makes Vzz more positive, but uneven p orbitals, which aren't counted, often outweigh it.", "The gradient at Pt1 and Pt2 is what is left of large parts that cancel.", "At La, Mg, Ge1, Ge2 and Ge3, a coarser mesh of k-points may change the gradient by up to a quarter, or by 0.04 × 10²¹ V/m² where it is small.", "We haven't compared a gradient at Pt1 and Pt2 with measurement, so the known error doesn't cover it."]}, "run_times": {"this_property": ["r²SCAN single point with electric field gradients (10 atoms, 1,960 k-points): 3.1 min on 4 vCPUs (Intel Xeon).", "r²SCAN single point with electric field gradients on a coarser k-mesh as a check (10 atoms, 968 k-points): 2.1 min on 4 vCPUs (Intel Xeon).", "r²SCAN single point (10 atoms, 432 k-points): 46 s on 4 vCPUs (AMD EPYC).", "Together these used 24 vCPU-minutes."]}}